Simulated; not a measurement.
{"formula": "C5H3BrN2S", "space_group": "P2_1/c", "property": "electric field gradients and quadrupole couplings", "method": {"name": "r²SCAN+rVV10", "program": "dft", "known_error": "In our tests on 74 crystals, 83 quadrupole couplings of various elements lay typically 10% from the measured ones, and within 25% four times in five, though small ones can be far off."}, "notes": ["The gradients are for atoms at rest. Vzz is the tensor's principal value of largest size. A coupling is the size of eQVzz/h, for the isotope's tabulated quadrupole moment Q (Stone, IAEA, INDC(NDS)-0833, 2021). A site's number counts its element's sites in the structure's order.", "Our tests had no ²H, and no ¹⁴N in a molecule. Where water or a CH₃, NH₃ or NH₄ group turns, a measured coupling is an average, and can be far smaller.", "The remaining notes are on the crystal's structure and ground state.", "In a crystal of molecules, the gap in r²SCAN+rVV10 was typically 35 to 45% narrower than by G₀W₀ in our tests."], "caution": "Some of these results are doubtful; see the notes after them.", "values": {"sites": {"C1": {"Vzz_1e21_V_per_m2": -1.97, "asymmetry": 0.17}, "C2": {"Vzz_1e21_V_per_m2": -1.8, "asymmetry": 0.65}, "C3": {"Vzz_1e21_V_per_m2": 1.46, "asymmetry": 0.48}, "C4": {"Vzz_1e21_V_per_m2": 1.35, "asymmetry": 0.67}, "C5": {"Vzz_1e21_V_per_m2": 3.1, "asymmetry": 0.16}, "H1": {"Vzz_1e21_V_per_m2": 2.45, "asymmetry": 0.18, "isotope": "2H", "quadrupole_coupling_size_MHz": 0.17, "highest_NQR_line_MHz": 0.135}, "H2": {"Vzz_1e21_V_per_m2": 2.88, "asymmetry": 0.1, "isotope": "2H", "quadrupole_coupling_size_MHz": 0.199, "highest_NQR_line_MHz": 0.154}, "H3": {"Vzz_1e21_V_per_m2": 2.94, "asymmetry": 0.07, "isotope": "2H", "quadrupole_coupling_size_MHz": 0.203, "highest_NQR_line_MHz": 0.156}, "N1": {"Vzz_1e21_V_per_m2": -4.53, "asymmetry": 0.68, "isotope": "14N", "quadrupole_coupling_size_MHz": 2.24, "highest_NQR_line_MHz": 2.06}, "N2": {"Vzz_1e21_V_per_m2": -6.83, "asymmetry": 0.44, "isotope": "14N", "quadrupole_coupling_size_MHz": 3.38, "highest_NQR_line_MHz": 2.9}, "S": {"Vzz_1e21_V_per_m2": 19.0, "asymmetry": 0.9, "isotope": "33S", "quadrupole_coupling_size_MHz": 31.8, "highest_NQR_line_MHz": 17.9}, "Br": {"Vzz_1e21_V_per_m2": 79.2, "asymmetry": 0.02, "Vzz_axis": "towards a neighbouring C", "isotope": "79Br", "quadrupole_coupling_size_MHz": 591, "highest_NQR_line_MHz": 296}}}, "structure": {"cell": {"a": 3.827, "b": 16.929, "c": 10.028, "beta": 111.58}, "sites": [["C", "4e", 0.0738, 0.2307, 0.3712], ["C", "4e", 0.1382, 0.6512, 0.6131], ["C", "4e", 0.1424, 0.6659, 0.7498], ["C", "4e", 0.262, 0.5751, 0.5931], ["C", "4e", 0.3572, 0.5338, 0.7186], ["H", "4e", 0.0295, 0.2304, 0.0682], ["H", "4e", 0.1892, 0.1726, 0.4038], ["H", "4e", 0.2779, 0.5517, 0.4954], ["N", "4e", 0.0036, 0.2186, 0.9634], ["N", "4e", 0.0097, 0.7395, 0.7599], ["S", "4e", 0.3032, 0.5851, 0.8603], ["Br", "4e", 0.4655, 0.5703, 0.2527]], "relaxed_in": "r²SCAN+rVV10", "starting_structure": "a measured one from the Crystallography Open Database"}, "ground_state": {"method": "r²SCAN+rVV10", "program": "dft", "energy_above_hull_meV_per_atom": 327, "magnetic_order": "none"}, "notes_on_the_results": {"notes": ["Among the atoms of Br, Vzz lies along 2 different directions.", "By Löwdin's projections, Br's p orbital along the axis of Vzz holds 1.17 electrons, and the two across it 1.93 each on average. These counts move charge from anions to cations, so they compare only between sites with like neighbours, and to about 0.03 electron. In our tests such counts followed large changes of a gradient, but not always those of about 10%.", "Where the asymmetry is near 1, Vzz's sign and axis say little."]}, "run_times": {"this_property": ["r²SCAN+rVV10 single point with electric field gradients (48 atoms, 72 k-points): 37 s on 16 vCPUs (Intel Xeon).", "r²SCAN+rVV10 single point (48 atoms, 72 k-points): 52 s on 16 vCPUs (Intel Xeon).", "Together these used 24 vCPU-minutes."]}}